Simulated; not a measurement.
{"property": "core-level binding energies and their shifts (XPS)", "surface": "bare Co(0001)", "species": "What this step leaves on the surface.", "step": "Ligand's decomposition on a metal, on bare Co(0001): first OH is adsorbed alone; and in this step it breaks at its O–H bond", "equation": "OH* → O* + H*", "notation": "A star marks what is bound to the surface.", "molecules": ["H₂O, water"], "structure_from": "r²SCAN+rVV10 in our DFT code relaxed it, after a search with a learned potential. In that functional the step's energy is -0.01 eV, where a negative one is downhill. That doesn't show that the step occurs, and the product may have lower forms.", "series": ["Core levels after a step on several surfaces: first OH is adsorbed alone; and in this step it breaks at its O–H bond, changing the surface"], "slab": "The slab was cut from the bulk crystal, with 4 atomic layers. The lowest 2 are held at the bulk's places. Here its cell has 64 Co, O and H in all, on 0.84 nm², which makes 1.19 of the added species per nm².", "definition": "A binding energy is the energy that takes one electron out of that atom's core shell, with the other electrons relaxed and the nuclei held, as in the main line of an X-ray photoelectron spectrum (XPS). It counts from the Fermi level. For a shift from a gas, the clean face's work function is added. A shift is this line less the other, so that a positive one is a higher binding energy. Its initial-state part is the change in the depth of the shell's Kohn–Sham level without a hole, and its final-state part is the rest, which is negative where the hole is better screened. Satellites, multiplets and vibrations are left out.", "method": "Plane-wave PAW DFT in VASP 6.6.1, in r²SCAN, RPBE and PBEsol, all on that one structure, with a cutoff of 450 eV, real-space projectors, Gaussian smearing of 0.15 eV, a shifted 3×3 mesh, and the Coulomb kernel cut off across the vacuum. The PAW files are Co, O and H. Each energy is the difference of two self-consistent total energies, with and without the hole (ΔSCF). The hole is spherical and has no spin, and the rest of the core is frozen. The runs are spin-polarised, with a free moment. The electron goes to the Fermi level. Our own classical correction, for a charge and its mirror image with the calculated dipole, takes out the repulsion of the hole's periodic images. Charges are Bader's, from critic2, and count the hole's own. They're only a rough guide to a shift, since a hole makes its atom's basin swell, and the border between two atoms of one element moves easily. So a species' gain of Bader electrons overstates what the hole draws from the slab, most of all where its atom is bonded to the surface. A bond here is a distance within about 0.4 Å of the sum of two covalent radii.", "scale": "The calculation gives only differences, so each functional is made to match one measured line of each element, which no shift depends on: O 1s at 539.9 eV in H2O gas (as given by Ozaki et al., 2016); Co 2p3/2 at 778.06 eV from the Fermi level in CoTe₂ (as given by Shelke et al., 2025).", "known_errors": "Our lab check was on faces of metals, clean and with atoms or small molecules. r²SCAN missed 19 measured shifts of the substrate's own top atoms by 0.07 eV on average, or 20% of their mean size (RPBE by 0.06 eV and PBEsol by 0.06 eV), and by 0.1 at most, and had the right sign in 15 of the 15 of 0.2 eV or more. It missed 34 binding energies by 0.20 eV on average, or 0.05% (RPBE by 0.26 eV and PBEsol by 0.27 eV), and by 0.7 at most. In a change of those from one species or surface to another it missed by 0.29 eV, or 23% of the changes' mean size. That met our own marks. The scale of Co is set in a metallic crystal, and carries over to other materials less well. On such scales r²SCAN's binding energies of gases were off from measurements by -0.1 to +0.1 eV for Sn, -1.2 to -0.3 eV for Ti, -1.1 to -0.3 eV for Cr, +0.3 to +0.4 eV for Fe and +0.2 to +0.9 eV for Co (at most 0.3%), and no other element was tested. A distance between such a line and another element's has that error too, and shifts between like compounds should be surer. On the molecules by which we chose the PAW files, r²SCAN's shifts differed on average from those of all-electron PySCF, whose whole core relaxes, by 0.03 eV for O (2%; 8 molecules; 0.05 eV in the final-state part alone) and 0.04 eV for Co (5%; 2 molecules; 0.17 eV in the final-state part alone). In tests on Al, Cu or Ru, a line moved by 0.02 eV on average and 0.07 at most with the holes twice as far apart, at the same coverage (6 holes, in PBEsol); by 0.01 eV on average and 0.02 at most with a finer k-mesh (6 holes, in PBEsol); by 0.04 eV on average and 0.14 at most with a cutoff of 600 eV and exact projectors (6 holes, in r²SCAN). At the top of a tall species the holes' distance moved one by 0.11 eV. No thicker slab of a metal was tested. No shift of a surface species from a free molecule was checked against measurements, and such a one also has the error of the face's vacuum level. The lines are for this coverage, and include the field of the species in the other cells. In three PBEsol tests outside metals, a quarter of the coverage moved a line by 0.14 to 0.37 eV, or 14 to 27% of the species' change to the vacuum level. A line also depends on its structure: bonds 0.02 Å shorter moved one molecule's Hf 4f by 0.22 eV.", "substrate": {"about": "Its own lines are of a hole in a supercell of 36 atoms of the bulk crystal, at the slab's calculated lattice. The scales' crystals have lattices of their own, so even a pure metal's line can differ a little from the one that sets its scale.", "binding_energy_eV": {"Co 2p3/2": {"r²SCAN": 778.42, "RPBE": 778.29, "PBEsol": 778.35}}, "clean_face's_work_function_eV": {"r²SCAN": 5.01, "RPBE": 4.78, "PBEsol": 5.1}, "work_function_with_the_species_in_r²SCAN_eV": 5.19}, "lines": [{"line": "O 1s", "atom": "O1", "which_is": "O, bonded to 3 Co of the surface", "atoms_like_it_with_itself": 1, "bond_lengths_ang": {"surface Co": [1.83, 1.85, 1.89]}, "height_over_the_clean_face's_outermost_heavy_atom_ang": 1.2, "binding_energy_eV": {"r²SCAN": 529.1, "RPBE": 529.41, "PBEsol": 529.66}, "shifts": [{"from": "free H2O's O bonded to 2 H", "eV": {"r²SCAN": -5.79, "RPBE": -5.71, "PBEsol": -5.14}, "initial-state_part_in_r²SCAN_eV": 0.65, "final-state_part_in_r²SCAN_eV": -6.44}], "in_r²SCAN": {"bader_charge_without_and_with_the_hole_e": [-0.96, -0.71], "species'_gain_of_bader_electrons_with_the_hole": 0.75, "moment_without_and_with_the_hole_muB": [0.2, 0.1], "correction_for_the_hole's_images_already_included_eV": 0.0}}, {"line": "Co 2p3/2", "atom": "Co2", "which_is": "surface Co bonded to H and 9 Co, and to O of the species", "atoms_like_it_with_itself": 1, "bond_lengths_ang": {"H": [1.8], "Co": "2.44 to 2.56", "species O": [1.89]}, "height_over_the_clean_face's_outermost_heavy_atom_ang": 0.1, "doubt": "The atom has a moment, so its measured line is split by the hole's spin, and this is only about the mean of those parts.", "binding_energy_eV": {"r²SCAN": 778.43, "RPBE": 778.26, "PBEsol": 778.3}, "shifts": [{"from": "the substrate's own line", "eV": {"r²SCAN": 0.01, "RPBE": -0.03, "PBEsol": -0.05}, "initial-state_part_in_r²SCAN_eV": 0.0, "final-state_part_in_r²SCAN_eV": 0.01}], "in_r²SCAN": {"bader_charge_without_and_with_the_hole_e": [0.33, 0.16], "moment_without_and_with_the_hole_muB": [1.86, 0.51], "correction_for_the_hole's_images_already_included_eV": 0.0}}, {"line": "Co 2p3/2", "atom": "Co3", "which_is": "surface Co bonded to H and 9 Co", "atoms_like_it_with_itself": 2, "bond_lengths_ang": {"H": [1.77], "Co": "2.38 to 2.52"}, "height_over_the_clean_face's_outermost_heavy_atom_ang": 0.0, "doubt": "The atom has a moment, so its measured line is split by the hole's spin, and this is only about the mean of those parts.", "binding_energy_eV": {"r²SCAN": 778.31, "RPBE": 778.12, "PBEsol": 778.15}, "shifts": [{"from": "the substrate's own line", "eV": {"r²SCAN": -0.1, "RPBE": -0.17, "PBEsol": -0.2}, "initial-state_part_in_r²SCAN_eV": -0.1, "final-state_part_in_r²SCAN_eV": 0.0}], "in_r²SCAN": {"bader_charge_without_and_with_the_hole_e": [0.1, -0.03], "moment_without_and_with_the_hole_muB": [1.85, 0.48], "correction_for_the_hole's_images_already_included_eV": 0.0}}, {"line": "Co 2p3/2", "atom": "Co4", "which_is": "surface Co bonded to 9 Co, and to O of the species", "atoms_like_it_with_itself": 2, "bond_lengths_ang": {"Co": "2.42 to 2.56", "species O": [1.85]}, "height_over_the_clean_face's_outermost_heavy_atom_ang": 0.1, "doubt": "The atom has a moment, so its measured line is split by the hole's spin, and this is only about the mean of those parts.", "binding_energy_eV": {"r²SCAN": 778.47, "RPBE": 778.32, "PBEsol": 778.36}, "shifts": [{"from": "the substrate's own line", "eV": {"r²SCAN": 0.05, "RPBE": 0.03, "PBEsol": 0.01}, "initial-state_part_in_r²SCAN_eV": 0.02, "final-state_part_in_r²SCAN_eV": 0.03}], "in_r²SCAN": {"bader_charge_without_and_with_the_hole_e": [0.25, 0.1], "moment_without_and_with_the_hole_muB": [1.88, 0.56], "correction_for_the_hole's_images_already_included_eV": 0.0}}], "agreement_of_the_functionals": {"shifts_whose_sign_they_agree_on": 2, "shifts_whose_sign_they_disagree_on": 0, "other_shifts_within_0.1_eV_of_zero_in_one_or_more": 2, "their_mean_span": "0.21 eV, or 14% of the shifts' mean size"}, "clean_face's_top_atoms'_binding_energies_in_r²SCAN_eV": ["Co bonded to 9 Co, 0.0 Å deep: 778.28", "Co bonded to 12 Co, 1.9 Å deep: 778.47"], "structure": {"about": "In Å, with z along the outward normal. The atoms with lines are numbered, and the rest of the species and the slab's nearest atoms follow.", "cell_ang": [[9.853, 0.0, 0.0], [-4.927, 8.533, 0.0], [0.0, 0.0, 18.0]], "atoms": ["O1 0.00 0.00 0.00", "Co2 0.01 1.55 -1.09", "Co3 2.52 1.53 -1.21", "Co4 1.29 -0.67 -1.15", "H 1.34 2.34 -0.16", "Co -1.27 -0.65 -1.15", "Co 3.70 2.22 -3.15", "Co 2.47 0.09 -3.14", "Co 1.24 2.21 -3.15", "Co 2.49 -2.76 -1.24", "Co 4.94 1.50 -1.24", "Co 1.24 -2.04 -3.15", "Co 3.71 -0.63 -1.24", "Co -1.22 3.65 -1.24", "Co 3.71 3.65 -1.23", "Co 1.25 3.66 -1.21", "Co -1.21 2.21 -3.14", "Co 0.01 0.09 -3.12", "Co 0.01 -2.80 -1.24", "Co -2.48 1.52 -1.25", "Co 2.48 4.35 -3.16", "Co 4.94 0.09 -3.16", "Co 3.71 -2.05 -3.16", "Co 0.02 4.35 -3.15", "Co -1.21 -2.04 -3.15", "Co -2.45 0.08 -3.15"]}, "run_times": ["the ground state of a slab in VASP, in PBEsol and then RPBE and then r²SCAN (66 atoms): 3,570 s on 16 vCPUs (AMD EPYC).", "a core hole of a slab in VASP, in PBEsol and then RPBE and then r²SCAN, 4 runs (66 atoms): 3,914 to 5,638 s each on 16 vCPUs (AMD EPYC, Intel Xeon)."]}